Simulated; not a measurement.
{"formula": "TiSi2O6", "space_group": "C2/c", "property": "point defect", "of": {"defect": "Al on Ti's site"}, "method": {"name": "HSE06 supercell at one k-point, with the atoms held where r²SCAN left them after a search in PBEsol, and corrected for its size", "program": "VASP 6.6.1, with our DFT code for the band gap and the permittivities, and pydefect 0.10.1 for the correction"}, "notes": ["Charges from +1 to −1 were calculated, in a supercell of 72 atoms whose images lie 9.6 Å apart. There, at one mean-value k-point, away from Γ, VASP relaxed eleven defect structures with PBEsol, and then, with r²SCAN, the best at each charge that the defect held. A relaxation stops, often at its first step in the second functional, once it is predicted to gain under 4 meV more in the first or 8 meV in the second, and that gain is counted. One that runs out of steps may have up to 50 meV left. The size correction (after Kumagai and Oba) uses a static permittivity of 7.9 to 10.0 by axis.", "This Al has no valence electron left to give once the defect's charge is −1, so at +1 the further holes are on the host's atoms. Only the nearest neighbours are listed, so longer bonds may be left out.", "The remaining notes are on the crystal's structure and ground state.", "In a wide-gap oxide of Ti, V, Nb, Ta, Mo or W, the gap in r²SCAN is typically 0 to 15% below the measured edge of absorption, by our tests."], "caution": "Some of these results are doubtful; see the notes after them.", "values": {"host_band_gap_eV": 5.21, "stable_charges": [1, 0, -1], "transition_levels": [{"charges": "+1/0", "above_valence_band_eV": 0.78, "below_conduction_band_eV": 4.43}, {"charges": "0/-1", "above_valence_band_eV": 1.27, "below_conduction_band_eV": 3.94}]}, "structure": {"cell": {"a": 9.615, "b": 8.729, "c": 5.312, "beta": 109.93}, "sites": [["Ti", "4e", 0, 0.1083, 0.25], ["Si", "8f", 0.2017, 0.4164, 0.2499], ["O", "8f", 0.1166, 0.0697, 0.6332], ["O", "8f", 0.1397, 0.2422, 0.2226], ["O", "8f", 0.1419, 0.4931, 0.9574]], "relaxed_in": "r²SCAN", "starting_structure": "a calculated one from the Materials Project"}, "ground_state": {"method": "r²SCAN", "program": "our DFT code", "energy_above_hull_meV_per_atom": 24, "magnetic_order": "none"}, "notes_on_the_results": {"notes": ["VASP then ran HSE06 on three of the defect's structures and on the perfect cell, with the atoms held. Those are the states that were stable in r²SCAN or might become so, and the hybrid hasn't tested any other charge. The valence-band top is the perfect cell's highest level, moved by r²SCAN's step from its k-point to the true top, and the gap of 5.2 eV is HSE06's by our DFT code.", "As the Fermi level rises through the gap, the defect's charge goes from +1 to 0, then −1. (+1/0) lies 0.78 eV above the valence-band top and 4.43 eV below the conduction-band bottom. (0/−1) lies 1.27 eV above the valence-band top and 3.94 eV below the conduction-band bottom.", "Counting from the valence-band top, the study from r²SCAN's energies, in the same gap, has (+1/0) at 0.45 eV; (0/−1) at 1.42 eV.", "At a charge of −1, it has 6 O at 1.82 to 2.07 Å, where Ti had 6 O at 1.82 to 2.13 Å. At a charge of 0, with one unpaired electron and 90% of the atoms' spin on two O, it has 6 O at 1.86 to 1.93 Å, where Ti had 6 O at 1.82 to 2.13 Å. At a charge of +1, it has 6 O at 1.82 to 1.97 Å, where Ti had 6 O at 1.82 to 2.13 Å, and lies 0.4 Å off the site, and 2 O atoms have moved 0.7 Å off their sites, and two O have formed a bond of 1.55 Å.", "At a charge of +1, HSE06 leaves a force of 1.0 eV/Å, net of any in the perfect cell, on an atom, so that state might gain up to some tenths of an eV by relaxing.", "In the study in r²SCAN, the last hole at a charge of +1 is bound hardly more deeply, if at all, than one that traps itself in the perfect crystal, which gains 0.72 eV with its self-interaction avoided. So it may belong or pass to the host, and that charge may not be stable. In such a compound of Ti, HSE06's gap may be too wide as well as too narrow, and the levels' depths err with it."], "on_the_method": {"known_error": "Only two deep acceptors' levels were checked, which were 0.06 and 0.13 eV deeper than measured."}}, "run_times": {"this_property": ["Our DFT code, r²SCAN single point (18 atoms, 48 k-points): 3 s on 16 vCPUs (AMD EPYC).", "Our DFT code, HSE06 single point with band energies (18 atoms, 30 k-points, bands at 3 k-points): 72 s on 16 vCPUs (Intel Xeon).", "Our DFT code, r²SCAN single point with band energies (18 atoms, 96 k-points, bands at 4 k-points): 2 s on one H100 GPU.", "Our DFT code, r²SCAN DFPT Γ-point phonons, permittivity and Born charges with their ground state (18 atoms, 48 k-points, further k-points of its own for the field's response): 4 s on one H100 GPU.", "pydefect, finite-size charge corrections, 12 runs: 2 to 4 s each on 4 vCPUs, summing to 30 s.", "Its runs, timed or not, include those on the perfect crystal, and the semilocal search for the defect's structures."]}}